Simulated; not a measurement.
{"material": "amorphous Al₀.₆Ca₀.₄O₁.₃ on GaN", "family": "amorphous insulators on GaN and silicon carbide", "design": {"channel": "GaN", "host": "Al", "guest": "Ca", "share": 0.4, "nitrogen": 0}, "what": "one periodic stack of amorphous Al₀.₆Ca₀.₄O₁.₃ and GaN(0001), with two interfaces", "formula": "Al32Ca21Ga120H18N120O78", "method": "Quenched from the melt with the learned potential PET-MAD, and partly relaxed in r²SCAN with the channel's inner planes held. The barriers use this stack's line-up, HSE06 edges for the channel, and dielectric-dependent PBE0 edges for the vibrating glass. The channel is two mirrored halves, whose backs are capped with hydrogen and face each other across a gap.", "check_against_measurements": {"summary": "Barriers for holes were compared with 18 photoemission values from three groups, mostly of simple oxides on GaN. A change of insulator within one group's values was 0.63 eV off, against 1.03 eV for predicting no change, but among the metal oxides alone it was hardly better than predicting no change. Barriers for electrons failed the same check (1.6 eV off, no better than no change), and oxynitrides, the interface's own dipole and the other properties are unchecked.", "properties": {"barrier for holes": {"bar": "missed, with an error in a change of 0.63 eV, where 0.5 was allowed and predicting no change gives 1.03", "least_change_taken_as_resolved": "0.65 eV"}}, "failed": {"barrier for electrons": "an error in a change of 1.63 eV, against a bar of 0.50 and 1.60 for predicting no change"}}, "known_limit": "Against 12 measured cases on GaN and SiC, ten of this method's conduction edges were within about 0.8 eV, as often high as low. MgO's was about 3 eV too low, and that of an oxide of Al and Ti 1.5 eV too high. So a change in the barrier for electrons between insulators was no better than predicting none.", "caveats": ["By our own rule, a cell is partly crystallised if its cations' strongest Bragg peak is over half a perfect crystal's. Glassy ones have 0.15 to 0.4 of it, and some lie between.", "The hybrid's gaps of these glasses can miss those of real films by about 2 eV either way. Silica's is 9.9 eV against a measured 8.9 (Afanas'ev and Stesmans, 2000), and MgO's barriers on GaN are 2.3 eV for holes and 0.1 for electrons, against a measured 1.2 and 2.8 (Supardan and colleagues, 2019)."], "against_photoemission": "This very pair wasn't compared. In the check's Al₂O₃ on GaN, the insulator's conduction edge over the channel's valence edge is 0.13 eV above the median of 3 series of measurements (whose values span 0.8 eV), and the barrier for holes is within 0.1 eV of the median of 2 series of measurements (whose values span 0.8 eV). In the check's Al₀.₆₄Ti₀.₃₆O₁.₆₈ on GaN, the insulator's conduction edge over the channel's valence edge is 1.55 eV above one group's measured value, and the barrier for holes is 0.66 eV above one group's measured value. This design may miss by another amount.", "quench_ps": 13.8, "partly_crystallised": false, "strongest_bragg_peak_of_the_cations": 0.196, "barriers_ev": {"electrons": 1.553, "holes": 1.809}, "r2scan_gap_at_one_k_point_ev": 2.171, "largest_force_left_ev_angstrom": 0.099, "structure_from_learned_potential": {"lattice_angstrom": [[9.567, 5.524, 0.0], [-9.567, 5.524, 0.0], [0.0, 0.0, 47.887]], "sites_fractional": [["Ga", 0.9977, 0.497, 0.5872], ["Ga", 0.1642, 0.8342, 0.5869], ["Ga", 0.0071, 0.0067, 0.5848], ["Ga", 0.1671, 0.3358, 0.5852], ["Ga", 0.3387, 0.6734, 0.588], ["Ga", 0.337, 0.1683, 0.5847], ["Ga", 0.501, 0.4984, 0.5839], ["Ga", 0.6684, 0.8321, 0.5847], ["Ga", 0.4974, 0.0028, 0.5858], ["Ga", 0.6686, 0.3358, 0.5822], ["Ga", 0.8343, 0.6715, 0.5871], ["Ga", 0.8286, 0.1625, 0.5869], ["N", 0.1669, 0.666, 0.5748], ["N", 0.3292, 0.9971, 0.5721], ["N", 0.1714, 0.1713, 0.5717], ["N", 0.3347, 0.5052, 0.5731], ["N", 0.503, 0.8364, 0.5725], ["N", 0.5015, 0.3336, 0.5702], ["N", 0.6686, 0.6669, 0.5722], ["N", 0.836, 0.0009, 0.5732], ["N", 0.6654, 0.1658, 0.5717], ["N", 0.8373, 0.5073, 0.5726], ["N", 0.9994, 0.8357, 0.5725], ["N", 0.9964, 0.3309, 0.5729], ["Ga", 0.167, 0.6666, 0.5328], ["Ga", 0.3327, 0.9993, 0.5317], ["Ga", 0.1676, 0.1674, 0.5313], ["Ga", 0.3334, 0.5012, 0.532], ["Ga", 0.4998, 0.8334, 0.5319], ["Ga", 0.4997, 0.3331, 0.5305], ["Ga", 0.6675, 0.6667, 0.5315], ["Ga", 0.8338, 0.0006, 0.5319], ["Ga", 0.6664, 0.1657, 0.5313], ["Ga", 0.8348, 0.5021, 0.5317], ["Ga", 1.0, 0.8333, 0.5318], ["Ga", 0.9991, 0.333, 0.5321], ["N", 0.0, 0.5, 0.5183], ["N", 0.1667, 0.8333, 0.5183], ["N", 0.0, 0.0, 0.5183], ["N", 0.1667, 0.3333, 0.5183], ["N", 0.3333, 0.6667, 0.5183], ["N", 0.3333, 0.1667, 0.5183], ["N", 0.5, 0.5, 0.5183], ["N", 0.6667, 0.8333, 0.5183], ["N", 0.5, 0.0, 0.5183], ["N", 0.6667, 0.3333, 0.5183], ["N", 0.8333, 0.6667, 0.5183], ["N", 0.8333, 0.1667, 0.5183], ["Ga", 0.0, 0.5, 0.4774], ["Ga", 0.1667, 0.8333, 0.4774], ["Ga", 0.0, 0.0, 0.4774], ["Ga", 0.1667, 0.3333, 0.4774], ["Ga", 0.3333, 0.6667, 0.4774], ["Ga", 0.3333, 0.1667, 0.4774], ["Ga", 0.5, 0.5, 0.4774], ["Ga", 0.6667, 0.8333, 0.4774], ["Ga", 0.5, 0.0, 0.4774], ["Ga", 0.6667, 0.3333, 0.4774], ["Ga", 0.8333, 0.6667, 0.4774], ["Ga", 0.8333, 0.1667, 0.4774], ["N", 0.1667, 0.6667, 0.4641], ["N", 0.3333, 1.0, 0.4641], ["N", 0.1667, 0.1667, 0.4641], ["N", 0.3333, 0.5, 0.4641], ["N", 0.5, 0.8333, 0.4641], ["N", 0.5, 0.3333, 0.4641], ["N", 0.6667, 0.6667, 0.4641], ["N", 0.8333, 1.0, 0.4641], ["N", 0.6667, 0.1667, 0.4641], ["N", 0.8333, 0.5, 0.4641], ["N", 0.0, 0.8333, 0.4641], ["N", 1.0, 0.3333, 0.4641], ["Ga", 0.1667, 0.6667, 0.4232], ["Ga", 0.3333, 1.0, 0.4232], ["Ga", 0.1667, 0.1667, 0.4232], ["Ga", 0.3333, 0.5, 0.4232], ["Ga", 0.5, 0.8333, 0.4232], ["Ga", 0.5, 0.3333, 0.4232], ["Ga", 0.6667, 0.6667, 0.4232], ["Ga", 0.8333, 1.0, 0.4232], ["Ga", 0.6667, 0.1667, 0.4232], ["Ga", 0.8333, 0.5, 0.4232], ["Ga", 0.0, 0.8333, 0.4232], ["Ga", 1.0, 0.3333, 0.4232], ["N", 0.0, 0.5, 0.4098], ["N", 0.1667, 0.8333, 0.4098], ["N", 0.0, 0.0, 0.4098], ["N", 0.1667, 0.3333, 0.4098], ["N", 0.3333, 0.6667, 0.4098], ["N", 0.3333, 0.1667, 0.4098], ["N", 0.5, 0.5, 0.4098], ["N", 0.6667, 0.8333, 0.4098], ["N", 0.5, 0.0, 0.4098], ["N", 0.6667, 0.3333, 0.4098], ["N", 0.8333, 0.6667, 0.4098], ["N", 0.8333, 0.1667, 0.4098], ["Ga", 0.0, 0.5, 0.369], ["Ga", 0.1667, 0.8333, 0.369], ["Ga", 0.0, 0.0, 0.369], ["Ga", 0.1667, 0.3333, 0.369], ["Ga", 0.3333, 0.6667, 0.369], ["Ga", 0.3333, 0.1667, 0.369], ["Ga", 0.5, 0.5, 0.369], ["Ga", 0.6667, 0.8333, 0.369], ["Ga", 0.5, 0.0, 0.369], ["Ga", 0.6667, 0.3333, 0.369], ["Ga", 0.8333, 0.6667, 0.369], ["Ga", 0.8333, 0.1667, 0.369], ["N", 0.1667, 0.6667, 0.3556], ["N", 0.3333, 1.0, 0.3556], ["N", 0.1667, 0.1667, 0.3556], ["N", 0.3333, 0.5, 0.3556], ["N", 0.5, 0.8333, 0.3556], ["N", 0.5, 0.3333, 0.3556], ["N", 0.6667, 0.6667, 0.3556], ["N", 0.8333, 1.0, 0.3556], ["N", 0.6667, 0.1667, 0.3556], ["N", 0.8333, 0.5, 0.3556], ["N", 0.0, 0.8333, 0.3556], ["N", 1.0, 0.3333, 0.3556], ["H", 0.3333, 1.0, 0.3343], ["H", 0.1667, 0.1667, 0.3343], ["H", 0.3333, 0.5, 0.3343], ["H", 0.5, 0.8333, 0.3343], ["H", 0.6667, 0.6667, 0.3343], ["H", 0.6667, 0.1667, 0.3343], ["H", 0.8333, 0.5, 0.3343], ["H", 0.0, 0.8333, 0.3343], ["H", 1.0, 0.3333, 0.3343], ["Ga", 0.9993, 0.4952, 0.0034], ["Ga", 0.1628, 0.83, 0.9998], ["Ga", 0.9976, 0.9948, 0.9998], ["Ga", 0.1669, 0.3279, 0.0022], ["Ga", 0.3268, 0.6593, 0.0001], ["Ga", 0.3314, 0.1628, 0.9983], ["Ga", 0.5043, 0.5019, 0.9959], ["Ga", 0.6622, 0.8283, 0.0004], ["Ga", 0.4975, 0.9968, 0.9997], ["Ga", 0.6658, 0.3277, 0.998], ["Ga", 0.8332, 0.6596, 0.999], ["Ga", 0.8308, 0.1637, 0.0012], ["N", 0.1646, 0.6657, 0.0142], ["N", 0.3306, 0.9976, 0.0135], ["N", 0.1652, 0.1594, 0.0132], ["N", 0.3379, 0.4978, 0.0131], ["N", 0.4956, 0.8278, 0.0128], ["N", 0.4994, 0.3323, 0.0108], ["N", 0.6683, 0.6641, 0.0123], ["N", 0.8304, 0.9943, 0.0137], ["N", 0.6628, 0.1634, 0.0134], ["N", 0.8296, 0.4936, 0.0138], ["N", 0.9956, 0.828, 0.0131], ["N", 0.9985, 0.3277, 0.015], ["Ga", 0.1671, 0.6675, 0.0546], ["Ga", 0.333, 0.0001, 0.0539], ["Ga", 0.1668, 0.1651, 0.0541], ["Ga", 0.3353, 0.5003, 0.0538], ["Ga", 0.4995, 0.8329, 0.0539], ["Ga", 0.5, 0.3337, 0.0527], ["Ga", 0.6667, 0.6658, 0.0535], ["Ga", 0.8332, 0.9991, 0.0542], ["Ga", 0.6659, 0.1667, 0.054], ["Ga", 0.832, 0.499, 0.0543], ["Ga", 0.9994, 0.8325, 0.0539], ["Ga", 0.9997, 0.3322, 0.0551], ["N", 0.0, 0.5, 0.0676], ["N", 0.1667, 0.8333, 0.0676], ["N", 0.0, 0.0, 0.0676], ["N", 0.1667, 0.3333, 0.0676], ["N", 0.3333, 0.6667, 0.0676], ["N", 0.3333, 0.1667, 0.0676], ["N", 0.5, 0.5, 0.0676], ["N", 0.6667, 0.8333, 0.0676], ["N", 0.5, 0.0, 0.0676], ["N", 0.6667, 0.3333, 0.0676], ["N", 0.8333, 0.6667, 0.0676], ["N", 0.8333, 0.1667, 0.0676], ["Ga", 0.0, 0.5, 0.1085], ["Ga", 0.1667, 0.8333, 0.1085], ["Ga", 0.0, 0.0, 0.1085], ["Ga", 0.1667, 0.3333, 0.1085], ["Ga", 0.3333, 0.6667, 0.1085], ["Ga", 0.3333, 0.1667, 0.1085], ["Ga", 0.5, 0.5, 0.1085], ["Ga", 0.6667, 0.8333, 0.1085], ["Ga", 0.5, 0.0, 0.1085], ["Ga", 0.6667, 0.3333, 0.1085], ["Ga", 0.8333, 0.6667, 0.1085], ["Ga", 0.8333, 0.1667, 0.1085], ["N", 0.1667, 0.6667, 0.1218], ["N", 0.3333, 1.0, 0.1218], ["N", 0.1667, 0.1667, 0.1218], ["N", 0.3333, 0.5, 0.1218], ["N", 0.5, 0.8333, 0.1218], ["N", 0.5, 0.3333, 0.1218], ["N", 0.6667, 0.6667, 0.1218], ["N", 0.8333, 1.0, 0.1218], ["N", 0.6667, 0.1667, 0.1218], ["N", 0.8333, 0.5, 0.1218], ["N", 0.0, 0.8333, 0.1218], ["N", 1.0, 0.3333, 0.1218], ["Ga", 0.1667, 0.6667, 0.1627], ["Ga", 0.3333, 1.0, 0.1627], ["Ga", 0.1667, 0.1667, 0.1627], ["Ga", 0.3333, 0.5, 0.1627], ["Ga", 0.5, 0.8333, 0.1627], ["Ga", 0.5, 0.3333, 0.1627], ["Ga", 0.6667, 0.6667, 0.1627], ["Ga", 0.8333, 1.0, 0.1627], ["Ga", 0.6667, 0.1667, 0.1627], ["Ga", 0.8333, 0.5, 0.1627], ["Ga", 0.0, 0.8333, 0.1627], ["Ga", 1.0, 0.3333, 0.1627], ["N", 0.0, 0.5, 0.1761], ["N", 0.1667, 0.8333, 0.1761], ["N", 0.0, 0.0, 0.1761], ["N", 0.1667, 0.3333, 0.1761], ["N", 0.3333, 0.6667, 0.1761], ["N", 0.3333, 0.1667, 0.1761], ["N", 0.5, 0.5, 0.1761], ["N", 0.6667, 0.8333, 0.1761], ["N", 0.5, 0.0, 0.1761], ["N", 0.6667, 0.3333, 0.1761], ["N", 0.8333, 0.6667, 0.1761], ["N", 0.8333, 0.1667, 0.1761], ["Ga", 0.0, 0.5, 0.2169], ["Ga", 0.1667, 0.8333, 0.2169], ["Ga", 0.0, 0.0, 0.2169], ["Ga", 0.1667, 0.3333, 0.2169], ["Ga", 0.3333, 0.6667, 0.2169], ["Ga", 0.3333, 0.1667, 0.2169], ["Ga", 0.5, 0.5, 0.2169], ["Ga", 0.6667, 0.8333, 0.2169], ["Ga", 0.5, 0.0, 0.2169], ["Ga", 0.6667, 0.3333, 0.2169], ["Ga", 0.8333, 0.6667, 0.2169], ["Ga", 0.8333, 0.1667, 0.2169], ["N", 0.1667, 0.6667, 0.2303], ["N", 0.3333, 1.0, 0.2303], ["N", 0.1667, 0.1667, 0.2303], ["N", 0.3333, 0.5, 0.2303], ["N", 0.5, 0.8333, 0.2303], ["N", 0.5, 0.3333, 0.2303], ["N", 0.6667, 0.6667, 0.2303], ["N", 0.8333, 1.0, 0.2303], ["N", 0.6667, 0.1667, 0.2303], ["N", 0.8333, 0.5, 0.2303], ["N", 0.0, 0.8333, 0.2303], ["N", 1.0, 0.3333, 0.2303], ["H", 0.3333, 1.0, 0.2516], ["H", 0.1667, 0.1667, 0.2516], ["H", 0.3333, 0.5, 0.2516], ["H", 0.5, 0.8333, 0.2516], ["H", 0.6667, 0.6667, 0.2516], ["H", 0.6667, 0.1667, 0.2516], ["H", 0.8333, 0.5, 0.2516], ["H", 0.0, 0.8333, 0.2516], ["H", 1.0, 0.3333, 0.2516], ["O", 0.9624, 0.4699, 0.6256], ["Ca", 0.6686, 0.2322, 0.8526], ["Ca", 0.3145, 0.709, 0.772], ["Al", 0.0019, 0.8707, 0.642], ["Ca", 0.4187, 0.799, 0.933], ["O", 0.4307, 0.3848, 0.7148], ["O", 0.096, 0.8807, 0.6743], ["O", 0.6545, 0.6306, 0.8183], ["Al", 0.4692, 0.0201, 0.8929], ["O", 0.0672, 0.3413, 0.7121], ["O", 0.5898, 0.9612, 0.9022], ["O", 0.866, 0.8639, 0.6685], ["Al", 0.4913, 0.2081, 0.7802], ["O", 0.9732, 0.9864, 0.9606], ["Ca", 0.783, 0.8556, 0.8218], ["O", 0.5143, 0.1026, 0.8045], ["O", 0.9628, 0.1574, 0.6642], ["Ca", 0.046, 0.6461, 0.6556], ["Ca", 0.1409, 0.8981, 0.7782], ["O", 0.1151, 0.4136, 0.9166], ["O", 0.3217, 0.9387, 0.9144], ["O", 0.0384, 0.6879, 0.755], ["O", 0.886, 0.2709, 0.8766], ["O", 0.8814, 0.461, 0.9139], ["O", 0.8486, 0.594, 0.7028], ["Al", 0.7803, 0.667, 0.7272], ["O", 0.6221, 0.6733, 0.7249], ["Al", 0.5246, 0.8576, 0.637], ["O", 0.9985, 0.4802, 0.9645], ["O", 0.5885, 0.1993, 0.7498], ["O", 0.7785, 0.2682, 0.6714], ["Al", 0.8813, 0.5362, 0.7688], ["O", 0.6933, 0.3398, 0.9591], ["O", 0.7766, 0.9689, 0.8607], ["O", 0.9931, 0.9588, 0.7975], ["Ca", 0.3596, 0.2189, 0.8642], ["O", 0.2604, 0.8222, 0.8076], ["O", 0.8456, 0.7153, 0.6266], ["Al", 0.9528, 0.3323, 0.8028], ["Al", 0.5008, 0.5554, 0.7011], ["O", 0.3311, 0.1498, 0.9589], ["Al", 0.3606, 0.9888, 0.8244], ["O", 0.066, 0.0847, 0.714], ["O", 0.5831, 0.6214, 0.669], ["Al", 0.8221, 0.9922, 0.9504], ["O", 0.3293, 0.0969, 0.7607], ["Ca", 0.9744, 0.8152, 0.9343], ["O", 0.8653, 0.0589, 0.916], ["Ca", 0.119, 0.2032, 0.9275], ["O", 0.5719, 0.3535, 0.8462], ["Al", 0.9914, 0.9174, 0.6976], ["Ca", 0.3107, 0.4911, 0.885], ["O", 0.3537, 0.5742, 0.6948], ["Al", 0.8073, 0.3178, 0.6364], ["O", 0.0556, 0.15, 0.8464], ["Al", 0.7299, 0.9226, 0.8958], ["O", 0.1609, 0.3332, 0.9647], ["O", 0.1698, 0.3328, 0.6232], ["Ca", 0.6873, 0.3342, 0.7064], ["Al", 0.0009, 0.4353, 0.8935], ["O", 0.5447, 0.5289, 0.9575], ["O", 0.3692, 0.6948, 0.6272], ["Al", 0.7201, 0.7391, 0.6484], ["O", 0.8323, 0.1894, 0.8227], ["Al", 0.1972, 0.5256, 0.7102], ["Ca", 0.1007, 0.6209, 0.8319], ["Al", 0.7757, 0.104, 0.6677], ["O", 0.8054, 0.0824, 0.7076], ["Al", 0.1087, 0.1856, 0.6441], ["O", 0.4726, 0.6519, 0.9127], ["O", 0.3896, 0.1, 0.7023], ["Al", 0.1191, 0.1063, 0.817], ["Al", 0.5367, 0.4536, 0.824], ["O", 0.3771, 0.1798, 0.6218], ["Al", 0.9003, 0.1492, 0.8543], ["O", 0.5611, 0.2003, 0.8993], ["O", 0.9294, 0.2434, 0.7696], ["O", 0.2508, 0.0634, 0.8243], ["O", 0.3685, 0.4251, 0.8374], ["Ca", 0.9195, 0.012, 0.7579], ["Al", 0.4261, 0.0563, 0.7354], ["O", 0.3144, 0.2989, 0.9022], ["O", 0.1808, 0.2484, 0.7935], ["Ca", 0.3269, 0.0079, 0.6528], ["O", 0.1623, 0.853, 0.9616], ["O", 0.4779, 0.9759, 0.6236], ["Al", 0.9866, 0.1706, 0.7002], ["O", 0.8913, 0.4356, 0.7382], ["O", 0.3702, 0.5353, 0.7818], ["O", 0.7969, 0.1606, 0.6249], ["O", 0.2889, 0.6298, 0.9625], ["O", 0.5111, 0.4773, 0.6215], ["O", 0.2443, 0.2245, 0.6678], ["Ca", 0.3546, 0.5039, 0.6468], ["Al", 0.606, 0.6795, 0.9357], ["Ca", 0.3217, 0.3207, 0.7573], ["O", 0.4369, 0.9038, 0.7404], ["O", 0.7528, 0.5722, 0.7582], ["O", 0.8535, 0.6362, 0.9606], ["O", 0.1259, 0.5607, 0.8718], ["Al", 0.0061, 0.3717, 0.7446], ["O", 0.7543, 0.7872, 0.9135], ["Al", 0.1463, 0.4719, 0.9513], ["O", 0.1702, 0.5272, 0.7463], ["Ca", 0.5997, 0.6411, 0.7749], ["Ca", 0.4926, 0.3256, 0.931], ["O", 0.662, 0.8316, 0.9602], ["Ca", 0.6778, 0.0786, 0.7802], ["Al", 0.2649, 0.4192, 0.8088], ["O", 0.9141, 0.8378, 0.7293], ["O", 0.1146, 0.6129, 0.6967], ["O", 0.1242, 0.4489, 0.8134], ["O", 0.6748, 0.3418, 0.6211], ["Al", 0.3781, 0.2473, 0.6905], ["O", 0.9021, 0.4634, 0.7989], ["O", 0.7013, 0.8908, 0.7759], ["Al", 0.9951, 0.6074, 0.7213], ["O", 0.499, 0.3641, 0.7892], ["O", 0.4319, 0.0122, 0.8575], ["Al", 0.3219, 0.9905, 0.9493], ["O", 0.0415, 0.0272, 0.624], ["Ca", 0.6028, 0.879, 0.7147], ["Al", 0.522, 0.3347, 0.6347], ["O", 0.134, 0.8334, 0.6251], ["Ca", 0.7381, 0.1955, 0.9243], ["O", 0.47, 0.9866, 0.9619], ["O", 0.611, 0.9409, 0.6684], ["O", 0.8119, 0.1331, 0.9639], ["O", 0.6563, 0.8197, 0.624], ["Al", 0.855, 0.4852, 0.9489], ["O", 0.5322, 0.322, 0.6703]]}, "structure_after_r2scan": {"lattice_angstrom": [[9.567, 5.524, 0.0], [-9.567, 5.524, 0.0], [0.0, 0.0, 47.887]], "sites_fractional": [["Ga", 0.9981, 0.498, 0.5877], ["Ga", 0.1646, 0.8341, 0.5876], ["Ga", 0.0086, 0.009, 0.5851], ["Ga", 0.1678, 0.3379, 0.585], ["Ga", 0.3406, 0.6743, 0.5884], ["Ga", 0.3372, 0.1679, 0.5853], ["Ga", 0.5011, 0.4983, 0.5841], ["Ga", 0.67, 0.8334, 0.585], ["Ga", 0.4986, 0.0029, 0.586], ["Ga", 0.669, 0.3365, 0.5824], ["Ga", 0.8357, 0.6734, 0.5875], ["Ga", 0.8293, 0.1637, 0.5871], ["N", 0.168, 0.6666, 0.5752], ["N", 0.3299, 0.9973, 0.5725], ["N", 0.1728, 0.1729, 0.5719], ["N", 0.336, 0.5065, 0.573], ["N", 0.5046, 0.8372, 0.5726], ["N", 0.5015, 0.3332, 0.5705], ["N", 0.6695, 0.6676, 0.5726], ["N", 0.8373, 0.0022, 0.5734], ["N", 0.6663, 0.1667, 0.5718], ["N", 0.8378, 0.5085, 0.5729], ["N", 0.0007, 0.8374, 0.5729], ["N", 0.9965, 0.3323, 0.573], ["Ga", 0.1671, 0.6666, 0.533], ["Ga", 0.3327, 0.9994, 0.5319], ["Ga", 0.168, 0.1677, 0.5315], ["Ga", 0.3336, 0.5015, 0.532], ["Ga", 0.5001, 0.8336, 0.532], ["Ga", 0.4996, 0.3329, 0.5307], ["Ga", 0.6677, 0.6668, 0.5317], ["Ga", 0.834, 0.0008, 0.532], ["Ga", 0.6663, 0.1657, 0.5315], ["Ga", 0.8349, 0.5024, 0.5319], ["Ga", 0.0001, 0.8336, 0.532], ["Ga", 0.999, 0.3332, 0.5322], ["N", 0.0, 0.5, 0.5183], ["N", 0.1667, 0.8333, 0.5183], ["N", 0.0, 0.0, 0.5183], ["N", 0.1667, 0.3333, 0.5183], ["N", 0.3333, 0.6667, 0.5183], ["N", 0.3333, 0.1667, 0.5183], ["N", 0.5, 0.5, 0.5183], ["N", 0.6667, 0.8333, 0.5183], ["N", 0.5, 0.0, 0.5183], ["N", 0.6667, 0.3333, 0.5183], ["N", 0.8333, 0.6667, 0.5183], ["N", 0.8333, 0.1667, 0.5183], ["Ga", 0.0, 0.5, 0.4774], ["Ga", 0.1667, 0.8333, 0.4774], ["Ga", 0.0, 0.0, 0.4774], ["Ga", 0.1667, 0.3333, 0.4774], ["Ga", 0.3333, 0.6667, 0.4774], ["Ga", 0.3333, 0.1667, 0.4774], ["Ga", 0.5, 0.5, 0.4774], ["Ga", 0.6667, 0.8333, 0.4774], ["Ga", 0.5, 0.0, 0.4774], ["Ga", 0.6667, 0.3333, 0.4774], ["Ga", 0.8333, 0.6667, 0.4774], ["Ga", 0.8333, 0.1667, 0.4774], ["N", 0.1667, 0.6667, 0.4641], ["N", 0.3333, 1.0, 0.4641], ["N", 0.1667, 0.1667, 0.4641], ["N", 0.3333, 0.5, 0.4641], ["N", 0.5, 0.8333, 0.4641], ["N", 0.5, 0.3333, 0.4641], ["N", 0.6667, 0.6667, 0.4641], ["N", 0.8333, 1.0, 0.4641], ["N", 0.6667, 0.1667, 0.4641], ["N", 0.8333, 0.5, 0.4641], ["N", 0.0, 0.8333, 0.4641], ["N", 1.0, 0.3333, 0.4641], ["Ga", 0.1667, 0.6667, 0.4232], ["Ga", 0.3333, 1.0, 0.4232], ["Ga", 0.1667, 0.1667, 0.4232], ["Ga", 0.3333, 0.5, 0.4232], ["Ga", 0.5, 0.8333, 0.4232], ["Ga", 0.5, 0.3333, 0.4232], ["Ga", 0.6667, 0.6667, 0.4232], ["Ga", 0.8333, 1.0, 0.4232], ["Ga", 0.6667, 0.1667, 0.4232], ["Ga", 0.8333, 0.5, 0.4232], ["Ga", 0.0, 0.8333, 0.4232], ["Ga", 1.0, 0.3333, 0.4232], ["N", 0.0, 0.5, 0.4098], ["N", 0.1667, 0.8333, 0.4098], ["N", 0.0, 0.0, 0.4098], ["N", 0.1667, 0.3333, 0.4098], ["N", 0.3333, 0.6667, 0.4098], ["N", 0.3333, 0.1667, 0.4098], ["N", 0.5, 0.5, 0.4098], ["N", 0.6667, 0.8333, 0.4098], ["N", 0.5, 0.0, 0.4098], ["N", 0.6667, 0.3333, 0.4098], ["N", 0.8333, 0.6667, 0.4098], ["N", 0.8333, 0.1667, 0.4098], ["Ga", 0.0, 0.5, 0.369], ["Ga", 0.1667, 0.8333, 0.369], ["Ga", 0.0, 0.0, 0.369], ["Ga", 0.1667, 0.3333, 0.369], ["Ga", 0.3333, 0.6667, 0.369], ["Ga", 0.3333, 0.1667, 0.369], ["Ga", 0.5, 0.5, 0.369], ["Ga", 0.6667, 0.8333, 0.369], ["Ga", 0.5, 0.0, 0.369], ["Ga", 0.6667, 0.3333, 0.369], ["Ga", 0.8333, 0.6667, 0.369], ["Ga", 0.8333, 0.1667, 0.369], ["N", 0.1667, 0.6667, 0.3556], ["N", 0.3333, 1.0, 0.3556], ["N", 0.1667, 0.1667, 0.3556], ["N", 0.3333, 0.5, 0.3556], ["N", 0.5, 0.8333, 0.3556], ["N", 0.5, 0.3333, 0.3556], ["N", 0.6667, 0.6667, 0.3556], ["N", 0.8333, 1.0, 0.3556], ["N", 0.6667, 0.1667, 0.3556], ["N", 0.8333, 0.5, 0.3556], ["N", 0.0, 0.8333, 0.3556], ["N", 1.0, 0.3333, 0.3556], ["H", 0.3333, 1.0, 0.3343], ["H", 0.1667, 0.1667, 0.3343], ["H", 0.3333, 0.5, 0.3343], ["H", 0.5, 0.8333, 0.3343], ["H", 0.6667, 0.6667, 0.3343], ["H", 0.6667, 0.1667, 0.3343], ["H", 0.8333, 0.5, 0.3343], ["H", 0.0, 0.8333, 0.3343], ["H", 1.0, 0.3333, 0.3343], ["Ga", 0.9993, 0.4965, 0.0034], ["Ga", 0.1632, 0.832, 0.9998], ["Ga", 0.9973, 0.9964, 0.9998], ["Ga", 0.1667, 0.3296, 0.002], ["Ga", 0.3267, 0.6607, 0.0], ["Ga", 0.332, 0.1648, 0.9985], ["Ga", 0.5048, 0.5039, 0.9961], ["Ga", 0.6623, 0.8297, 0.0006], ["Ga", 0.4971, 0.9977, 0.9998], ["Ga", 0.666, 0.3292, 0.9982], ["Ga", 0.8336, 0.6613, 0.9993], ["Ga", 0.8306, 0.165, 0.0012], ["N", 0.1645, 0.6672, 0.0141], ["N", 0.3309, 0.9992, 0.0136], ["N", 0.1653, 0.1612, 0.013], ["N", 0.3379, 0.4991, 0.013], ["N", 0.4955, 0.8289, 0.0128], ["N", 0.4999, 0.3342, 0.0109], ["N", 0.6687, 0.6657, 0.0124], ["N", 0.8305, 0.9957, 0.0137], ["N", 0.6627, 0.1644, 0.0134], ["N", 0.83, 0.4951, 0.0138], ["N", 0.9961, 0.83, 0.0131], ["N", 0.9986, 0.3291, 0.0149], ["Ga", 0.1671, 0.6678, 0.0546], ["Ga", 0.333, 0.0002, 0.0539], ["Ga", 0.1668, 0.1654, 0.054], ["Ga", 0.3353, 0.5005, 0.0537], ["Ga", 0.4993, 0.833, 0.0539], ["Ga", 0.5001, 0.334, 0.0528], ["Ga", 0.6668, 0.666, 0.0535], ["Ga", 0.8331, 0.9993, 0.0542], ["Ga", 0.6658, 0.1668, 0.054], ["Ga", 0.8321, 0.4992, 0.0543], ["Ga", 0.9994, 0.8328, 0.0539], ["Ga", 0.9996, 0.3323, 0.055], ["N", 0.0, 0.5, 0.0676], ["N", 0.1667, 0.8333, 0.0676], ["N", 0.0, 0.0, 0.0676], ["N", 0.1667, 0.3333, 0.0676], ["N", 0.3333, 0.6667, 0.0676], ["N", 0.3333, 0.1667, 0.0676], ["N", 0.5, 0.5, 0.0676], ["N", 0.6667, 0.8333, 0.0676], ["N", 0.5, 0.0, 0.0676], ["N", 0.6667, 0.3333, 0.0676], ["N", 0.8333, 0.6667, 0.0676], ["N", 0.8333, 0.1667, 0.0676], ["Ga", 0.0, 0.5, 0.1085], ["Ga", 0.1667, 0.8333, 0.1085], ["Ga", 0.0, 0.0, 0.1085], ["Ga", 0.1667, 0.3333, 0.1085], ["Ga", 0.3333, 0.6667, 0.1085], ["Ga", 0.3333, 0.1667, 0.1085], ["Ga", 0.5, 0.5, 0.1085], ["Ga", 0.6667, 0.8333, 0.1085], ["Ga", 0.5, 0.0, 0.1085], ["Ga", 0.6667, 0.3333, 0.1085], ["Ga", 0.8333, 0.6667, 0.1085], ["Ga", 0.8333, 0.1667, 0.1085], ["N", 0.1667, 0.6667, 0.1218], ["N", 0.3333, 1.0, 0.1218], ["N", 0.1667, 0.1667, 0.1218], ["N", 0.3333, 0.5, 0.1218], ["N", 0.5, 0.8333, 0.1218], ["N", 0.5, 0.3333, 0.1218], ["N", 0.6667, 0.6667, 0.1218], ["N", 0.8333, 1.0, 0.1218], ["N", 0.6667, 0.1667, 0.1218], ["N", 0.8333, 0.5, 0.1218], ["N", 0.0, 0.8333, 0.1218], ["N", 1.0, 0.3333, 0.1218], ["Ga", 0.1667, 0.6667, 0.1627], ["Ga", 0.3333, 1.0, 0.1627], ["Ga", 0.1667, 0.1667, 0.1627], ["Ga", 0.3333, 0.5, 0.1627], ["Ga", 0.5, 0.8333, 0.1627], ["Ga", 0.5, 0.3333, 0.1627], ["Ga", 0.6667, 0.6667, 0.1627], ["Ga", 0.8333, 1.0, 0.1627], ["Ga", 0.6667, 0.1667, 0.1627], ["Ga", 0.8333, 0.5, 0.1627], ["Ga", 0.0, 0.8333, 0.1627], ["Ga", 1.0, 0.3333, 0.1627], ["N", 0.0, 0.5, 0.1761], ["N", 0.1667, 0.8333, 0.1761], ["N", 0.0, 0.0, 0.1761], ["N", 0.1667, 0.3333, 0.1761], ["N", 0.3333, 0.6667, 0.1761], ["N", 0.3333, 0.1667, 0.1761], ["N", 0.5, 0.5, 0.1761], ["N", 0.6667, 0.8333, 0.1761], ["N", 0.5, 0.0, 0.1761], ["N", 0.6667, 0.3333, 0.1761], ["N", 0.8333, 0.6667, 0.1761], ["N", 0.8333, 0.1667, 0.1761], ["Ga", 0.0, 0.5, 0.2169], ["Ga", 0.1667, 0.8333, 0.2169], ["Ga", 0.0, 0.0, 0.2169], ["Ga", 0.1667, 0.3333, 0.2169], ["Ga", 0.3333, 0.6667, 0.2169], ["Ga", 0.3333, 0.1667, 0.2169], ["Ga", 0.5, 0.5, 0.2169], ["Ga", 0.6667, 0.8333, 0.2169], ["Ga", 0.5, 0.0, 0.2169], ["Ga", 0.6667, 0.3333, 0.2169], ["Ga", 0.8333, 0.6667, 0.2169], ["Ga", 0.8333, 0.1667, 0.2169], ["N", 0.1667, 0.6667, 0.2303], ["N", 0.3333, 1.0, 0.2303], ["N", 0.1667, 0.1667, 0.2303], ["N", 0.3333, 0.5, 0.2303], ["N", 0.5, 0.8333, 0.2303], ["N", 0.5, 0.3333, 0.2303], ["N", 0.6667, 0.6667, 0.2303], ["N", 0.8333, 1.0, 0.2303], ["N", 0.6667, 0.1667, 0.2303], ["N", 0.8333, 0.5, 0.2303], ["N", 0.0, 0.8333, 0.2303], ["N", 1.0, 0.3333, 0.2303], ["H", 0.3333, 1.0, 0.2516], ["H", 0.1667, 0.1667, 0.2516], ["H", 0.3333, 0.5, 0.2516], ["H", 0.5, 0.8333, 0.2516], ["H", 0.6667, 0.6667, 0.2516], ["H", 0.6667, 0.1667, 0.2516], ["H", 0.8333, 0.5, 0.2516], ["H", 0.0, 0.8333, 0.2516], ["H", 1.0, 0.3333, 0.2516], ["O", 0.9588, 0.4715, 0.6261], ["Ca", 0.6674, 0.2412, 0.8522], ["Ca", 0.315, 0.7206, 0.7717], ["Al", 0.0086, 0.8795, 0.6424], ["Ca", 0.4142, 0.8014, 0.9324], ["O", 0.4385, 0.3956, 0.7149], ["O", 0.1037, 0.8942, 0.6746], ["O", 0.6527, 0.6414, 0.8176], ["Al", 0.4693, 0.0263, 0.8924], ["O", 0.0726, 0.351, 0.7119], ["O", 0.5872, 0.9634, 0.9017], ["O", 0.8711, 0.8701, 0.6693], ["Al", 0.4896, 0.2188, 0.7797], ["O", 0.9714, 0.9874, 0.9607], ["Ca", 0.7752, 0.8675, 0.8199], ["O", 0.5133, 0.1133, 0.8041], ["O", 0.9645, 0.1627, 0.6643], ["Ca", 0.0223, 0.6431, 0.6568], ["Ca", 0.1362, 0.9057, 0.7777], ["O", 0.1132, 0.4174, 0.9161], ["O", 0.3221, 0.9456, 0.9141], ["O", 0.0398, 0.6931, 0.7556], ["O", 0.8837, 0.2758, 0.8763], ["O", 0.8804, 0.4647, 0.9141], ["O", 0.8573, 0.6058, 0.7024], ["Al", 0.7884, 0.6787, 0.7269], ["O", 0.6315, 0.6861, 0.7244], ["Al", 0.5297, 0.8598, 0.6375], ["O", 0.9974, 0.4817, 0.9646], ["O", 0.5864, 0.2099, 0.7493], ["O", 0.7771, 0.2696, 0.6718], ["Al", 0.8805, 0.5405, 0.7684], ["O", 0.6932, 0.3427, 0.9593], ["O", 0.7767, 0.9743, 0.8605], ["O", 0.9889, 0.9684, 0.7972], ["Ca", 0.3604, 0.2271, 0.8635], ["O", 0.259, 0.831, 0.8074], ["O", 0.8504, 0.72, 0.6275], ["Al", 0.9518, 0.3373, 0.8025], ["Al", 0.5079, 0.5666, 0.7011], ["O", 0.3338, 0.1541, 0.9592], ["Al", 0.3593, 0.9979, 0.8238], ["O", 0.0731, 0.0962, 0.7143], ["O", 0.588, 0.6251, 0.6688], ["Al", 0.8208, 0.9939, 0.9501], ["O", 0.3273, 0.1061, 0.7608], ["Ca", 0.9741, 0.8176, 0.9342], ["O", 0.8633, 0.0622, 0.9159], ["Ca", 0.1175, 0.2071, 0.9269], ["O", 0.5729, 0.3648, 0.8458], ["Al", 0.9993, 0.9284, 0.698], ["Ca", 0.3098, 0.4955, 0.8847], ["O", 0.3625, 0.5889, 0.696], ["Al", 0.8054, 0.3168, 0.6365], ["O", 0.0555, 0.1582, 0.8465], ["Al", 0.7289, 0.9264, 0.8954], ["O", 0.159, 0.3356, 0.9644], ["O", 0.1692, 0.3398, 0.6229], ["Ca", 0.6882, 0.3434, 0.7063], ["Al", 0.9987, 0.4404, 0.8931], ["O", 0.5447, 0.532, 0.9577], ["O", 0.3768, 0.6966, 0.6272], ["Al", 0.7262, 0.7461, 0.649], ["O", 0.8307, 0.1924, 0.8222], ["Al", 0.2019, 0.5361, 0.7098], ["Ca", 0.0976, 0.6282, 0.8314], ["Al", 0.777, 0.1062, 0.6684], ["O", 0.8119, 0.0887, 0.7083], ["Al", 0.1113, 0.1947, 0.6441], ["O", 0.4682, 0.653, 0.9131], ["O", 0.3835, 0.1063, 0.7023], ["Al", 0.1166, 0.1144, 0.8167], ["Al", 0.5364, 0.4641, 0.8236], ["O", 0.3728, 0.1771, 0.6229], ["Al", 0.8991, 0.155, 0.8539], ["O", 0.5628, 0.206, 0.8992], ["O", 0.9308, 0.252, 0.7691], ["O", 0.2472, 0.07, 0.8241], ["O", 0.3684, 0.435, 0.8371], ["Ca", 0.9178, 0.0218, 0.7569], ["Al", 0.4234, 0.0655, 0.7351], ["O", 0.3141, 0.3035, 0.9019], ["O", 0.181, 0.2569, 0.7934], ["Ca", 0.3325, 0.0044, 0.6536], ["O", 0.1623, 0.857, 0.9616], ["O", 0.4821, 0.9771, 0.6239], ["Al", 0.9928, 0.1804, 0.7001], ["O", 0.8924, 0.4428, 0.7377], ["O", 0.3684, 0.5444, 0.7815], ["O", 0.7975, 0.1614, 0.6251], ["O", 0.2875, 0.6321, 0.9624], ["O", 0.5084, 0.4749, 0.6215], ["O", 0.2487, 0.2502, 0.6684], ["Ca", 0.3565, 0.5043, 0.6476], ["Al", 0.6033, 0.6823, 0.9358], ["Ca", 0.3165, 0.3266, 0.7562], ["O", 0.4376, 0.9155, 0.7409], ["O", 0.7553, 0.5801, 0.7576], ["O", 0.8547, 0.6397, 0.9608], ["O", 0.121, 0.5689, 0.8716], ["Al", 0.0083, 0.3802, 0.744], ["O", 0.7512, 0.7907, 0.9134], ["Al", 0.1451, 0.4747, 0.9509], ["O", 0.1699, 0.5383, 0.7457], ["Ca", 0.5973, 0.6433, 0.7738], ["Ca", 0.493, 0.3299, 0.9307], ["O", 0.6615, 0.8335, 0.9605], ["Ca", 0.6745, 0.0897, 0.7786], ["Al", 0.2642, 0.4279, 0.8084], ["O", 0.9249, 0.848, 0.73], ["O", 0.1174, 0.6214, 0.6962], ["O", 0.1219, 0.4545, 0.8137], ["O", 0.6719, 0.3392, 0.6213], ["Al", 0.3792, 0.2569, 0.6902], ["O", 0.8975, 0.4655, 0.7987], ["O", 0.6954, 0.8992, 0.7734], ["Al", 0.0016, 0.6162, 0.7215], ["O", 0.4973, 0.3747, 0.7888], ["O", 0.4315, 0.0227, 0.8569], ["Al", 0.3219, 0.9944, 0.9491], ["O", 0.0461, 0.0347, 0.6243], ["Ca", 0.6047, 0.8868, 0.7167], ["Al", 0.5197, 0.3332, 0.6348], ["O", 0.1345, 0.8339, 0.6259], ["Ca", 0.7393, 0.2002, 0.9243], ["O", 0.4676, 0.9865, 0.962], ["O", 0.6128, 0.9433, 0.6692], ["O", 0.8107, 0.1345, 0.9639], ["O", 0.6635, 0.8261, 0.6244], ["Al", 0.8544, 0.4882, 0.949], ["O", 0.5334, 0.3245, 0.6703]]}, "definitions": "The barrier for holes is the channel's valence edge less the insulator's, and that for electrons is the insulator's conduction edge less the channel's. By our own rule, the glass's valence edge passes over one filled level for every 20 anions, which in oxides usually puts it 0.2 to 0.7 eV under the highest, and with nitrogen can put it further. Its conduction edge passes over up to as many empty levels that are spread over fewer than ten atoms.", "run_times": ["r²SCAN and HSE06 on the channel's crystal (4 atoms): 11 s on 16 vCPUs (Intel Xeon).", "melt, quench and vibrations of the glass with PET-MAD, 6 runs (115 atoms): 2,714 to 8,484 s each on 4 vCPUs (AMD EPYC).", "r²SCAN relaxation of the glass in the DFT code, 6 runs (115 atoms): 103 to 380 s each on 16 vCPUs (AMD EPYC, Intel Xeon).", "levels of the glass in the DFT code, once with HSE06 and twice with dielectric-dependent PBE0, 6 runs (115 atoms): 197 to 491 s each on 16 vCPUs (AMD EPYC, Intel Xeon).", "melt and quench of the insulator on the channel with PET-MAD, 10 runs (299 atoms): 815 to 3,025 s each on 16 vCPUs (AMD EPYC, Intel Xeon).", "r²SCAN relaxation of the stack in the DFT code, 10 runs (389 atoms): 316 to 1,166 s each on 16 vCPUs (AMD EPYC, Intel Xeon)."]}